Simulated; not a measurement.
{"formula": "Mg2Rh5CuSi2", "space_group": "P4/mbm", "property": "optical response and colour of a metal", "method": {"name": "r²SCAN", "program": "dft", "known_error": "In our tests on 21 metals, its reflectance near 633 nm missed the measured one by 4 percentage points in the median, but by 19 to 28 in copper, TiN and AuAl₂, and in an earlier test by 38 in VN."}, "notes": ["The spectrum is that of independent particles, without local fields or spin–orbit coupling. The free electrons' damping isn't calculated, but taken as 0.1 eV. The transitions between bands are smeared by 0.1 eV, and their lifetimes, which would smooth peaks and dips, are left out.", "A reflectance is a flat surface's at normal incidence, and the colour is that of its mirror reflection in daylight. They and ε are means over polarisations. The film is free-standing and has that mean ε, and the sunlight is AM1.5G. The sphere is far smaller than the wavelength, and a value for a range is a mean over photon energy.", "The lowest plasmon is taken as the first energy at which ε₁ rises through zero with an ε₂ under 2, or under 5 if that zero is sharp. The strongest peak of energy loss can lie far higher. Over 8 eV ε₁ often grazes zero, so the plasmon can be many eV wide, and another zero could have counted. Its energy hasn't been tested against measurement."], "structure": {"cell": {"a": 9.558, "c": 3.136}, "sites": [["Mg", "4g", 0.1706, 0.6706, 0], ["Rh", "2c", 0, 0.5, 0.5], ["Rh", "8j", 0.0713, 0.2021, 0.5], ["Cu", "2a", 0, 0, 0], ["Si", "4g", 0.3671, 0.8671, 0]], "relaxed_in": "r²SCAN", "starting_structure": "a calculated one from the Alexandria database"}, "values": {"unscreened_plasma_energy_of_free_electrons_eV": 3.38, "least_unscreened_plasma_energy_over_polarisations_eV": 2.62, "polarisation_of_plasmon_and_onset": "along c", "lowest_plasmon_eV": 19.35, "interband_onset_eV": null, "reflectance_percent": {"450 nm": 46, "550 nm": 49, "633 nm": 52, "650 nm": 54}, "permittivity_at_633_nm": {"ε1": -2.5, "ε2": 15}, "interband_ε2": {"0.5 eV": 83, "0.75 eV": 51, "1 eV": 26, "1.25 eV": 23, "1.5 eV": 22, "2 eV": 15, "3 eV": 11, "5 eV": 6.8}, "plasmonic_quality_−ε1/ε2_at_633_nm": 0.16, "colour_CIELAB": {"L*": 76, "a*": 1, "b*": 4, "C*": 4}, "sunlight_absorbed_by_an_opaque_piece_percent": 42, "daylight_through_a_10_nm_film_percent": 31, "width_of_hyperbolic_range_eV": 0.0, "absorption_of_a_small_sphere_in_water_um2_per_um3": {"400 to 700 nm": 19, "700 to 1350 nm": 5.7}, "mean_interband_ε2_from_800_to_2500_nm": 36}, "ground_state": {"method": "r²SCAN", "program": "dft", "energy_above_hull_meV_per_atom": 67, "magnetic_order": "none"}, "notes_on_the_results": {"notes": ["The free electrons' plasma energy is 3.38 eV (2.6 across c and 4.5 along c). The plasmon is given for light polarised along c, where the crystal conducts best. That polarisation's ε₁ first rises through zero at 2.22 eV, but with an ε₂ of 11 that is too damped to count as a plasmon. The lowest zero that is sharp, or has little loss, is the plasmon at 19.35 eV.", "For light polarised along c, the ε₂ of the transitions between bands is already over 1 at 0.3 eV, the lowest energy that is looked at, so no onset is given. A clear window, in which it stays under 1 just above the plasmon, is looked for only where the plasmon lies under 5 eV.", "At 633 nm, depending on the polarisation, it reflects 56% across c and 46% along c, a contrast of 10 points.", "The absorption of a small sphere of it in water has no strong, clear peak between 0.5 and 5 eV, but rises to 54 μm² per μm³ by 5 eV. The sphere's plasmon needs ε₁ near −3.5 and a small ε₂.", "From 1.06 eV to 1.59 eV, ε₁ is negative for one polarisation and positive for another, and that is the widest of several such stretches. But to count as hyperbolic it has to be larger in size than ε₂ in both, and no such range is 0.05 eV wide. Within that stretch it comes nearest at 1.20 eV, where ε is 3.5 + 27i across c and −23 + 15i along c."]}, "run_times": {"this_property": ["r²SCAN single point with independent-particle optics (20 atoms, 224 k-points, 112-point k-mesh for the optics, 272 bands, k·p interpolation between the k-points): 5.4 min on 4 vCPUs (Intel Xeon)."]}}